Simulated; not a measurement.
{"formula": "NiAu2AlO6", "space_group": "C2/c", "property": "band gap and magnetic moments under pressure", "method": {"name": "r²SCAN+U (U = 2.4 eV on Ni), from cells of slightly less and more volume with the shape and atoms relaxed, at 0 K", "program": "dft", "known_error": "In our tests of r²SCAN on nine mostly stiff crystals without moments, the gap's dE/d ln V was on average 1.0 eV from the measured one and its dE/dP 7 meV per GPa, though a soft crystal's error per GPa can be many times that, and those tests say nothing of a magnet's slopes."}, "notes": ["The slopes leave out spin–orbit coupling, which can change them.", "The remaining notes are on the crystal's structure and ground state.", "In our tests on oxides, the gap in r²SCAN with a U missed measured ones by 0.5 eV on average, and was about as often too wide as too narrow.", "r²SCAN+U can choose the wrong magnetic order, or give one to a crystal that really has none."], "structure": {"cell": {"a": 11.033, "b": 7.259, "c": 5.607, "beta": 101.28}, "sites": [["Ni", "4e", 0, 0.1122, 0.25], ["Au", "8f", 0.24, 0.362, 0.2387], ["Al", "4e", 0, 0.714, 0.25], ["O", "8f", 0.0697, 0.2929, 0.087], ["O", "8f", 0.0854, 0.0803, 0.6295], ["O", "8f", 0.1649, 0.3844, 0.7149]], "relaxed_in": "r²SCAN+U (U = 2.4 eV on Ni)", "starting_structure": "a calculated one from the Alexandria database"}, "values": {"gap_slope_with_pressure_meV_per_GPa": 27.3, "gap_slope_with_log_volume_eV": -4.13, "least_direct_gap_slope_with_log_volume_eV": -4.17, "log_moment_slope_with_log_volume": 1.24, "hydrostatic_bulk_modulus_GPa": 151}, "ground_state": {"method": "r²SCAN+U", "program": "dft", "energy_above_hull_meV_per_atom": 133, "band_gap_eV": 1.01, "band_gap_with_spin_orbit_eV": 0.96, "magnetic_order": "antiferromagnetic"}, "notes_on_the_results": {"notes": ["With 2% less and more volume (steps of 0.02 in ln V), and the shape and atoms relaxed, in the same magnetic order, the pressure changes by +3.19 and −2.86 GPa, which is a bulk modulus of 151 GPa. Each 1% of volume changes a by 0.22%, b by 0.27% and c by 0.57%, and the angles too.", "The r²SCAN+U gap changes by +82 meV when squeezed and by −83 meV when stretched, so dE/d ln V is −4.13 eV and dE/dP is 27.3 meV per GPa.", "The least direct gap changes by +83 meV when squeezed and by −83 meV when stretched, so its dE/d ln V is −4.17 eV and its dE/dP is 27.5 meV per GPa.", "The integral of the spin density's size, which is 0.14 μB per atom, changes by −2.40% when squeezed and by +2.57% when stretched, so d ln m/d ln V is 1.24."]}, "run_times": {"this_property": ["r²SCAN+U relaxation in a fixed cell, 7 runs (40 atoms, 105 k-points, spin-polarised): from 60 s (4 steps) to 2.9 min (5 steps) on 16 vCPUs, summing to 12 min.", "r²SCAN+U single point with band energies, 3 runs (40 atoms, 105 k-points, spin-polarised): from 43 s (bands at 31 k-points) to 87 s (bands at 37 k-points) on 16 vCPUs, summing to 2.9 min.", "Together these used 3.9 vCPU-hours."]}}